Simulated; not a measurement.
{"formula": "Sr2Bi2O7", "space_group": "Imma", "property": "vacancy", "of": {"defect": "Bi vacancy", "site": ["Bi", "4b", 0, 0, 0.5], "charge": 0}, "method": {"name": "r²SCAN supercell, relaxed in a fixed cell", "program": "dft", "known_error": "In 25 pure metals the vacancy's energy was 0.3 eV from the measured one on average and up to 1.1 eV off, and five vacancies other than O's in compounds with a gap were 0.2 to 1.1 eV too low; no alloy or metallic compound was checked, and of magnetic compounds only two oxides, whose O vacancies were 0.3 and 0.9 eV too high."}, "notes": ["Those differ slightly, which adds to the error of any difference between the runs, and can by itself fail a check.", "It is in a supercell of 88 atoms that repeats every 11.1 Å.", "In the compound the chemical potential of Bi is at most its element's, and wherever it is lower, the vacancy costs less by as much.", "This functional tends to spread electrons that may really be localised, with a distortion and a deep level, and no starting structure was made to localise a single one.", "Only the neutral defect was calculated, though in a crystal with a gap a charged one may cost less.", "An element's sites are numbered in the order in which the structure lists them.", "The values leave out spin–orbit coupling."], "values": {"formation_energy_with_its_atom_put_in_its_element_eV": 7.9, "the_same_with_no_atom_moved_eV": 12.23, "element_as": "rhombohedral Bi (space group R-3m)", "change_of_net_moment_muB": null}, "structure": {"cell": {"a": 7.814, "b": 10.811, "c": 7.892}, "sites": [["Sr", "4a", 0, 0, 0], ["Sr", "4c", 0.25, 0.25, 0.25], ["Bi", "4b", 0, 0, 0.5], ["Bi", "4d", 0.25, 0.25, 0.75], ["O", "4e", 0, 0.25, 0.8526], ["O", "8h", 0, 0.0949, 0.2747], ["O", "16j", 0.2115, 0.1185, 0.5599]], "relaxed_in": "r²SCAN", "starting_structure": "a guess, made by putting other elements into another crystal's structure, and relaxing or resizing it with learned potentials"}, "ground_state": {"method": "r²SCAN", "program": "dft", "energy_above_hull_meV_per_atom": 0, "magnetic_order": "none"}, "notes_on_the_results": {"notes": ["Of the sites that DFT relaxed, the cheapest is Bi1. The energy with no atom moved is rough, since it adds the gain by relaxing as found on the relaxation's coarser k-points.", "Relaxing moves the nearest atoms: 6 O by between 0.42 Å inwards and 0.19 Å outwards. That counts only the distance from the site, and the whole move is up to 1.26 Å. The distances that shorten by 0.4 Å or more, to under 3.6 Å, are 2 O–O from 2.80 to 1.32 Å and 2 O–O from 4.17 to 3.57 Å.", "It has a moment of 1.99 μB. This cell's electrons don't divide between the spins in whole numbers, as a lone defect's would, so its moment is unsure. The crystal's gap in r²SCAN is 0.79 eV, and the vacancy leaves 7.0 electrons in the conduction band or near it. Further filled levels lie up to about 0.1 eV above the valence band. Electrons or holes crowd the band of so small a cell, and an estimate of that, 0.72 eV, has been taken off the energy. Even so, the vacancy's energy can lie 0.5 eV from a lone one's.", "The final run's finer k-points raised the vacancy's energy by 0.10 eV, which is included, and may be partly the doing of a change in its spins. A learned potential (PET-OMat) gave DFT its first guesses. It also pushed the atoms around this vacancy to look for other minima, and the lowest that it reached in that way led DFT to a higher form. 12 further starting structures for DFT had a new bond between two of the vacancy's anions, or one anion moved into the empty site. Those gave no clearly lower form. The lowest form with a new pair of O that had no moment was also relaxed with spin started on those atoms. As that spin died, it was relaxed again with its net moment held at first. That gave the lowest form. Each guess in which two O had paired was also relaxed with spin on them from its first step. That gave no clearly lower form. Such a starting structure might lower another site too. Such a search can miss a still lower form. Also relaxed: Bi1 from a starting structure with spin from the first step on a guess's pair of O, 0.18 eV higher, but 0.16 eV lower without our estimates for crowded bands (its largest move is O's 1.67 Å, its shortest new contact is O–O at 1.32 Å and its highest filled level lies about 1.0 eV above the valence band); Bi1 from a pushed guess, 0.59 eV higher (its largest move is O's 1.02 Å, its shortest new contact is O–O at 1.34 Å and its highest filled level lies about 1.1 eV above the valence band); Bi2 from a starting structure with bonded anions, 0.66 eV higher, but 0.06 eV lower without our estimates for crowded bands (its largest move is O's 2.45 Å, its shortest new contact is O–O at 1.33 Å and its highest filled level lies about 0.5 eV above the valence band); Bi1 from a starting structure with bonded anions, 0.81 eV higher; Bi2 from a pushed guess, 0.86 eV higher; Bi2 from a starting structure with an anion in the empty site, 0.91 eV higher; Bi1 from a starting structure with bonded anions, 0.97 eV higher; Bi2 from a starting structure with bonded anions, 0.98 eV higher; Bi2 from a starting structure with bonded anions, 1.14 eV higher; Bi2 from a starting structure with bonded anions, 1.17 eV higher; Bi1 from a starting structure with bonded anions, 1.81 eV higher; Bi2 from the undistorted crystal, 3.51 eV higher; and 1 more. Part of that comparison is only on the relaxation's coarser k-points.", "The remaining notes are on the crystal's structure and ground state.", "At its size, the gap in r²SCAN is typically 20 to 40% too narrow, by our tests, and can be under half the real one."]}, "run_times": {"this_property": ["The learned potential PET-OMat, relaxations of a supercell with a vacancy (87 atoms, 2 defect positions): 2.2 min on 16 vCPUs (Intel Xeon).", "r²SCAN relaxation in a fixed cell, 31 runs (87 atoms, 2×2×2 k-mesh): from 34 s (6 steps) to 4.3 min (spin-polarised, 19 steps) on 16 vCPUs (AMD EPYC), summing to 58 min.", "r²SCAN single point, 33 runs (87 atoms): from 27 s (2×2×2 k-mesh) to 3.4 min (32 k-points, spin-polarised) on 16 vCPUs (AMD EPYC), summing to 39 min.", "r²SCAN single point, 2 runs (22 atoms): 12 s (32 k-points) and 25 s (128 k-points) on 4 vCPUs (AMD EPYC).", "r²SCAN single point (87 atoms, 2×2×2 k-mesh, spin-polarised): 3.8 min on 16 vCPUs (AMD EPYC).", "r²SCAN relaxation in a fixed cell, 7 runs (87 atoms, 2×2×2 k-mesh, spin-polarised): from 2.9 min (2 steps) to 6.8 min (13 steps) on 16 vCPUs (Intel Xeon), summing to 28 min.", "r²SCAN relaxation in a fixed cell (88 atoms, 2×2×2 k-mesh, 5 steps): 4.3 min on 4 vCPUs (Intel Xeon).", "r²SCAN single point, 8 runs (87 atoms, 2×2×2 k-mesh, spin-polarised): 3.7 to 8.7 min each on 4 vCPUs (Intel Xeon), summing to 49 min.", "r²SCAN single point, 2 runs (87 atoms, 32 k-points, spin-polarised): 5.0 to 5.2 min each on 16 vCPUs (Intel Xeon).", "Together these used 41 vCPU-hours.", "Its runs, timed or not, include those on the perfect crystal, but not any shared ones behind its element's energy."]}}